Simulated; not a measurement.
{"material": "amorphous SiO₂/largely crystalline HfO₂ with an oxide layer of 50% Lu and 50% Yb", "family": "dipole layers between amorphous silica and largely crystalline hafnia", "design": {"dopant": "Lu", "codopant": "Yb", "share": 50}, "added_cations_1e14_per_cm2": {"Lu": 3.63, "Yb": 3.63}, "method": "Learned potentials made this structure. NEP89 quenched the two films, and PET-MAD relaxed them, and then, with every mass set to 25 u, melted the middle of the stack at 5000 K, held it at 3200 K for 4.5 ps, cooled it to 1400 K in 9 ps and then to 100 K, and relaxed it. r²SCAN in VASP at 420 eV (PAW, Γ point, dipole correction) then relaxed it for up to 12 steps, towards 0.12 eV/Å. Atoms tagged 0 stayed where the potentials put them, and those tagged 2 moved as one body. A threshold shift is the vacuum step of a blank, which is the same stack with a layer of HfO₂, less this stack's. The learned potential is poor for open 4f shells, so it melted Lu in place of Yb, and only the DFT relaxation tells the two apart. There Yb is trivalent, with its 4f electrons held in the core, so their levels are left out of the gap. Our DFT code has no PAW file of Eu, Gd or Yb with 4f in the core, so VASP calculated these cells. The undoped ones are our DFT code's.", "check_against_measurements": "This method missed its check: for six elements, differences between mean shifts were 0.32 V off, where 0.25 was allowed and predicting no change gives 0.44. That supports a large change's direction, and not its size. The other quantities are unchecked. No measured shift was compared for Lu. No measured shift was compared for Yb.", "limits": "There is no silicon channel, gate metal or fixed charge, and the layer was put at the interface by hand. The potentials have no explicit long-range electrostatics. PET-MAD's energies favour large dipoles more than r²SCAN's do, so it probably exaggerates differences between layers. The slab's free faces can set its gap. The melt's height is fixed by an assumed volume for each oxide, which the added thickness mostly repeats.", "note": "This is one small glass. Its step scatters from glass to glass by 0.6 to 1.2 V, depending on the layer, so only the mean of many is a prediction. A state's shares are of its weight inside VASP's PAW spheres, and another division would give other shares.", "zero_of_the_shifts": "The blank only adds HfO₂ to HfO₂, which should shift nothing, yet its vacuum step lies 0.26 ± 0.05 V from that of the stack with no layer, for an unknown cause. So the zero of these shifts is unsure by about that much, and those from the blank were mostly more negative than the measured ones.", "threshold_shift_of_all_cells_V": {"mean": -0.288, "standard_error": 0.083, "cells": 128, "mean_from_the_stack_with_no_layer": -0.023}, "r2SCAN": {"vacuum_step_hafnia_less_silica_eV": -2.376, "slab_gap_eV": 3.199, "highest_filled_state_shares": {"Si": 0.0, "O": 0.78, "Hf": 0.0, "Yb": 0.06, "Lu": 0.16}, "lowest_empty_state_shares": {"Si": 0.0, "O": 0.14, "Hf": 0.85, "Yb": 0.0, "Lu": 0.0}, "threshold_shift_V": 0.071, "largest_force_left_eV_per_angstrom": 0.197, "dopants": {"Lu": {"effective_coordination_number": 4.7, "oxygen_bond_angstrom": 2.157, "share_of_its_oxygens_on_Si": 0.58, "share_of_its_oxygens_on_Hf": 0.53}, "Yb": {"effective_coordination_number": 4.74, "oxygen_bond_angstrom": 2.164, "share_of_its_oxygens_on_Si": 0.38, "share_of_its_oxygens_on_Hf": 0.71}}, "Si_O_Si_bridges": 40, "oxygens_on_one_Si": 16, "O_O_bonds": 0}, "structure_from_the_learned_potentials": {"cell_angstrom": [10.5, 10.5, 29.0], "elements": "Si O Si Si Si O O Si O O Si O O O O O Si O Si O O O O Si O Si Si O O O O Si O O O Si Si Si O O O Si Si Si Si O Si O O O O O O Si O O Si O O O O O O O O O Si O O Si O O Hf Hf O O O O Hf O Hf O O O O O O O Hf O O O O Hf Hf O O O Hf Hf O O Hf Hf O O O Hf O O O O O O O Hf Hf O Hf O O O O O O O O Hf O Hf O Hf Hf O O Hf O Hf O Hf O Hf Hf O O O O Yb O Lu O O Yb Lu O Yb Yb O Lu O O O O Lu", "tags": "00010100000110000111010101100011010000111011011010101100001101001110101121222121112211121121222212212221221122112221221111221112121121122122111111111111111111111111", "positions_angstrom": [[4.517, 4.554, 6.09], [3.075, 4.313, 6.784], [4.161, 9.939, 6.108], [5.35, 9.983, 10.856], [8.043, 7.101, 6.173], [4.373, 0.58, 10.118], [4.951, 3.144, 5.434], [3.866, 0.668, 8.588], [1.1, 3.578, 8.451], [8.564, 9.489, 8.539], [5.426, 1.963, 6.451], [0.857, 8.905, 12.551], [5.157, 10.448, 12.382], [9.339, 2.092, 8.179], [1.422, 2.11, 6.343], [8.844, 5.83, 5.577], [1.598, 0.598, 6.924], [6.87, 10.259, 10.362], [10.091, 6.855, 15.443], [7.429, 7.763, 10.488], [9.036, 8.365, 6.235], [4.934, 8.443, 10.631], [6.899, 2.22, 7.017], [8.172, 8.853, 14.533], [2.257, 0.732, 8.402], [5.94, 7.156, 10.795], [8.067, 9.203, 10.026], [7.51, 6.721, 7.671], [4.508, 1.939, 7.805], [8.569, 0.456, 6.282], [10.009, 6.838, 11.58], [9.942, 8.444, 12.016], [5.689, 4.797, 7.197], [4.562, 5.655, 14.848], [2.621, 10.382, 5.888], [6.006, 6.187, 7.97], [9.541, 4.578, 6.292], [8.461, 1.982, 6.797], [2.264, 7.827, 18.166], [5.701, 6.105, 9.572], [9.452, 9.39, 10.817], [9.264, 9.726, 7.072], [4.475, 6.488, 13.477], [8.749, 4.353, 14.864], [1.624, 3.633, 6.898], [0.98, 4.661, 12.234], [10.364, 5.73, 12.675], [5.227, 0.574, 5.636], [5.665, 6.551, 12.298], [0.638, 4.596, 6.033], [3.984, 8.017, 13.879], [5.017, 7.252, 7.249], [8.708, 8.496, 13.067], [1.993, 1.494, 16.9], [9.304, 4.631, 7.926], [4.519, 5.859, 5.099], [5.155, 7.275, 5.622], [0.322, 10.137, 7.116], [6.597, 9.028, 14.594], [0.611, 7.935, 16.052], [6.736, 7.377, 5.238], [9.15, 2.812, 14.864], [4.384, 8.617, 5.201], [4.37, 9.854, 7.747], [9.111, 4.829, 13.279], [9.687, 3.526, 10.345], [2.442, 4.418, 12.957], [8.979, 3.137, 5.776], [7.219, 1.385, 16.57], [10.008, 3.449, 8.811], [3.221, 3.072, 12.484], [2.09, 4.078, 14.516], [3.767, 2.893, 22.38], [5.553, 6.928, 19.674], [9.01, 1.482, 21.895], [3.769, 1.521, 23.855], [2.02, 4.011, 22.078], [3.65, 0.058, 19.979], [0.268, 2.896, 22.376], [5.207, 1.483, 14.438], [5.698, 0.662, 20.054], [4.08, 5.431, 19.43], [5.516, 1.482, 21.894], [3.765, 6.78, 23.826], [6.631, 5.252, 19.246], [0.443, 0.13, 19.765], [6.895, 2.586, 20.191], [2.022, 9.268, 22.066], [5.307, 3.672, 19.253], [3.206, 2.224, 16.119], [7.268, 4.341, 23.899], [0.278, 7.865, 20.104], [3.764, 4.338, 23.901], [0.271, 8.151, 22.346], [5.516, 5.489, 23.464], [9.016, 4.008, 22.084], [7.642, 0.003, 19.913], [3.774, 9.577, 23.884], [9.02, 0.226, 23.472], [7.566, 8.996, 18.466], [5.516, 4.009, 22.088], [0.27, 4.341, 23.893], [7.27, 8.147, 22.351], [9.119, 1.252, 16.191], [0.267, 6.781, 23.818], [5.513, 6.736, 21.872], [3.717, 2.786, 20.301], [0.302, 3.969, 18.584], [5.525, 9.265, 22.069], [2.02, 6.74, 21.868], [9.756, 5.302, 15.866], [9.126, 10.28, 17.879], [7.265, 1.523, 23.856], [0.272, 9.578, 23.884], [0.27, 1.522, 23.846], [9.276, 1.208, 19.623], [3.772, 8.148, 22.348], [7.265, 6.781, 23.827], [4.814, 9.934, 14.415], [6.237, 7.429, 17.747], [5.153, 1.65, 18.462], [2.77, 10.336, 14.324], [9.012, 6.737, 21.869], [7.274, 9.578, 23.89], [0.52, 5.341, 20.061], [3.772, 7.821, 20.22], [9.54, 2.357, 17.968], [2.019, 5.489, 23.457], [5.141, 3.829, 17.214], [7.265, 2.895, 22.381], [0.255, 2.682, 20.254], [5.347, 1.817, 16.443], [9.017, 5.489, 23.459], [7.304, 4.655, 15.412], [7.472, 7.756, 20.192], [5.523, 0.227, 23.473], [2.023, 1.484, 21.893], [2.266, 6.423, 19.578], [9.02, 9.266, 22.067], [2.023, 0.227, 23.47], [8.564, 7.463, 15.401], [2.142, 1.307, 19.852], [9.296, 6.486, 19.828], [1.842, 5.119, 17.815], [3.197, 5.827, 12.673], [1.787, 2.486, 18.177], [9.015, 10.083, 15.116], [3.305, 4.571, 16.234], [0.765, 1.372, 15.884], [1.87, 8.467, 14.219], [0.211, 1.572, 12.811], [9.084, 5.006, 18.451], [7.469, 5.759, 17.181], [0.418, 8.96, 18.178], [9.029, 7.594, 18.118], [3.8, 9.302, 18.184], [5.245, 2.135, 12.46], [4.726, 10.271, 16.434], [9.172, 2.745, 12.162], [0.364, 6.609, 13.991], [7.125, 2.563, 12.163], [5.675, 9.308, 19.147], [2.132, 0.086, 17.711], [1.815, 1.74, 13.922]]}, "structure_after_r2SCAN": {"cell_angstrom": [10.5, 10.5, 29.0], "elements": "Si O Si Si Si O O Si O O Si O O O O O Si O Si O O O O Si O Si Si O O O O Si O O O Si Si Si O O O Si Si Si Si O Si O O O O O O Si O O Si O O O O O O O O O Si O O Si O O Hf Hf O O O O Hf O Hf O O O O O O O Hf O O O O Hf Hf O O O Hf Hf O O Hf Hf O O O Hf O O O O O O O Hf Hf O Hf O O O O O O O O Hf O Hf O Hf Hf O O Hf O Hf O Hf O Hf Hf O O O O Yb O Lu O O Yb Lu O Yb Yb O Lu O O O O Lu", "tags": "00010100000110000111010101100011010000111011011010101100001101001110101121222121112211121121222212212221221122112221221111221112121121122122111111111111111111111111", "positions_angstrom": [[4.517, 4.554, 6.09], [3.075, 4.313, 6.784], [4.161, 9.939, 6.108], [5.47, 10.117, 10.904], [8.043, 7.101, 6.173], [4.421, 0.571, 10.097], [4.951, 3.144, 5.434], [3.866, 0.668, 8.588], [1.1, 3.578, 8.451], [8.564, 9.489, 8.539], [5.426, 1.963, 6.451], [1.275, 9.141, 12.376], [5.378, 10.72, 12.403], [9.339, 2.092, 8.179], [1.422, 2.11, 6.343], [8.844, 5.83, 5.577], [1.598, 0.598, 6.924], [6.999, 10.362, 10.41], [10.584, 7.202, 15.483], [7.6, 7.85, 10.531], [9.036, 8.365, 6.235], [5.1, 8.548, 10.773], [6.899, 2.22, 7.017], [8.595, 9.151, 14.597], [2.257, 0.732, 8.402], [6.112, 7.252, 10.812], [8.198, 9.304, 10.07], [7.51, 6.721, 7.671], [4.508, 1.939, 7.805], [8.569, 0.456, 6.282], [10.331, 7.064, 11.596], [10.305, 8.696, 11.971], [5.689, 4.797, 7.197], [4.972, 5.84, 14.888], [2.621, 10.382, 5.888], [6.006, 6.187, 7.97], [9.541, 4.578, 6.292], [8.461, 1.982, 6.797], [2.883, 8.047, 18.259], [5.778, 6.205, 9.6], [9.621, 9.542, 10.79], [9.264, 9.726, 7.072], [4.824, 6.702, 13.544], [9.276, 4.637, 14.977], [1.624, 3.633, 6.898], [1.325, 4.881, 12.292], [10.737, 6.002, 12.713], [5.227, 0.574, 5.636], [5.947, 6.631, 12.328], [0.638, 4.596, 6.033], [4.413, 8.251, 13.939], [5.017, 7.252, 7.249], [9.22, 8.795, 13.17], [2.552, 1.681, 16.977], [9.304, 4.631, 7.926], [4.519, 5.859, 5.099], [5.155, 7.275, 5.622], [0.322, 10.137, 7.116], [7.008, 9.241, 14.553], [1.157, 8.266, 16.04], [6.736, 7.377, 5.238], [9.765, 3.124, 15.015], [4.384, 8.617, 5.201], [4.37, 9.854, 7.747], [9.523, 5.103, 13.382], [9.785, 3.547, 10.366], [2.785, 4.67, 13.056], [8.979, 3.137, 5.776], [7.784, 1.869, 16.669], [10.008, 3.449, 8.811], [3.65, 3.366, 12.61], [2.451, 4.323, 14.618], [4.46, 3.081, 22.464], [6.217, 7.061, 19.774], [9.703, 1.67, 21.978], [4.462, 1.709, 23.938], [2.713, 4.199, 22.161], [4.3, 0.265, 20.053], [0.961, 3.085, 22.459], [5.704, 1.691, 14.494], [6.353, 0.911, 20.119], [4.71, 5.615, 19.554], [6.209, 1.671, 21.978], [4.458, 6.969, 23.909], [7.235, 5.414, 19.251], [1.097, 0.34, 19.827], [7.527, 2.788, 20.253], [2.715, 9.456, 22.15], [5.904, 3.863, 19.263], [3.715, 2.433, 16.137], [7.961, 4.53, 23.982], [0.984, 8.084, 20.2], [4.457, 4.527, 23.984], [0.964, 8.339, 22.43], [6.209, 5.677, 23.548], [9.709, 4.196, 22.167], [8.311, 0.214, 20.066], [4.466, 9.765, 23.968], [9.713, 0.415, 23.556], [8.222, 9.222, 18.632], [6.208, 4.197, 22.172], [0.963, 4.529, 23.976], [7.963, 8.336, 22.434], [9.655, 1.547, 16.314], [0.96, 6.969, 23.902], [6.206, 6.924, 21.956], [4.399, 2.958, 20.391], [0.946, 4.179, 18.729], [6.218, 9.454, 22.153], [2.713, 6.929, 21.952], [10.27, 5.653, 15.947], [9.731, 10.531, 17.973], [7.958, 1.711, 23.939], [0.965, 9.767, 23.968], [0.962, 1.71, 23.929], [9.928, 1.415, 19.726], [4.465, 8.337, 22.431], [7.958, 6.969, 23.91], [5.242, 10.175, 14.455], [6.904, 7.658, 17.903], [5.773, 1.848, 18.514], [3.199, 10.56, 14.375], [9.705, 6.926, 21.952], [7.967, 9.766, 23.973], [1.199, 5.558, 20.189], [4.469, 8.02, 20.289], [10.162, 2.6, 18.109], [2.712, 5.677, 23.54], [5.583, 4.008, 17.268], [7.958, 3.083, 22.465], [0.93, 2.878, 20.368], [5.88, 2.024, 16.496], [9.71, 5.677, 23.542], [7.848, 4.93, 15.582], [8.124, 7.942, 20.303], [6.216, 0.415, 23.557], [2.716, 1.673, 21.976], [2.92, 6.644, 19.67], [9.713, 9.454, 22.15], [2.716, 0.415, 23.554], [9.054, 7.806, 15.514], [2.8, 1.502, 19.941], [10.01, 6.726, 19.93], [2.453, 5.332, 17.944], [3.449, 6.139, 12.815], [2.402, 2.677, 18.268], [9.327, 10.43, 15.224], [3.794, 4.736, 16.288], [1.286, 1.558, 16.005], [2.293, 8.733, 14.058], [0.708, 1.773, 12.929], [9.76, 5.246, 18.594], [8.18, 6.044, 17.306], [1.07, 9.197, 18.245], [9.714, 7.836, 18.235], [4.453, 9.51, 18.254], [5.722, 2.39, 12.54], [5.277, 10.501, 16.467], [9.664, 2.958, 12.312], [0.767, 6.926, 13.992], [7.646, 2.699, 12.453], [6.349, 9.632, 19.144], [2.758, 0.276, 17.775], [2.296, 1.993, 14.029]]}, "run_times": ["melt and quench of 2 cells with the learned potential PET-MAD, 64 runs (164 atoms): 2,031 to 5,452 s each on 4 vCPUs (AMD EPYC, Intel Xeon).", "r²SCAN relaxation in VASP, 128 runs (164 atoms): 2,058 to 8,592 s each on 16 vCPUs (AMD EPYC, Intel Xeon).", "HSE06 single point in VASP, 4 runs (164 atoms): 1,301 to 2,022 s each on 16 vCPUs (AMD EPYC, Intel Xeon)."]}